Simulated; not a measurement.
{"formula": "InGaP2", "space_group": "R3m", "property": "refractive index and optical absorption", "method": {"name": "r²SCAN by independent particles, moved to HSE06's gap, without excitons, local fields, phonons or spin–orbit coupling", "program": "dft", "known_error": "In our tests on 54 crystals with direct gaps over 1.2 eV, it missed the refractive index measured below the gap by 3% on average, while Abbe numbers were about a quarter too high, and absorption near the edge was often only half the measured."}, "notes": ["The onsets share the error of HSE06's gap. In our tests on 150 semiconductors to which it gave 1 to 4 eV, HSE06 missed the measured gap by 0.3 eV on average, and was up to about 1 eV too narrow in ionic ones."], "caution": "Some of these results are doubtful; see the notes after them.", "structure": {"cell": {"a": 4.014, "c": 19.761}, "sites": [["In", "3a", 0, 0, 0], ["Ga", "3a", 0, 0, 0.4997], ["P", "3a", 0, 0, 0.1293], ["P", "3a", 0, 0, 0.6187]], "relaxed_in": "r²SCAN", "starting_structure": "a calculated one from the Materials Project"}, "values": {"refractive_index_at_long_wavelengths": 3.02, "electronic_permittivity": 9.09, "refractive_index_at_589_nm": 3.36, "refractive_index_at_589_nm_by_polarisation": {"across c": 3.34, "along c": 3.39}, "birefringence_at_long_wavelengths": 0.017, "birefringence_at_589_nm": 0.05, "abbe_number": null, "onset_of_direct_absorption_at_1_per_μm_eV": 1.66, "onset_above_band_gap_eV": 0.17, "onset_of_direct_absorption_at_10_per_μm_eV": 2.93, "direct_absorption_at_589_nm_per_μm": 2.4, "efficiency_of_an_ideal_solar_cell_0.5_μm_thick_by_direct_absorption_percent": 26.2}, "ground_state": {"method": "r²SCAN", "program": "dft", "energy_above_hull_meV_per_atom": 42, "magnetic_order": "none"}, "notes_on_the_results": {"notes": ["Every transition is moved up by 0.40 eV, which makes the least direct gap 1.49 eV, as in HSE06. That is also its band gap.", "The transition across r²SCAN's least direct gap, at Γ, is allowed: its Kane energy 2|p|²/m is 4.13 eV, as a mean over polarisations (6.2 across c and 0.00 along c). That is summed over the 2 transitions within about 0.03 eV of the lowest.", "Some polarisation reaches 1 per μm at 1.56 eV, and at 1.75 eV all of them do, a spread of 0.18 eV. By axis, it is first reached at 1.56 eV across c and 1.75 eV along c.", "Up to 8 eV, the mean ε₂, smoothed, has a peak of 25 at 5.0 eV.", "Light of 589 nm lies above the direct gap, so the index there is the real part of a complex one, which we haven't tested and which can change fast with the wavelength. The mean index rises by 0.3049 from 656 to 486 nm, for an Abbe number of 7.7, which doesn't count, since the crystal absorbs at or near those wavelengths.", "Sunlight (AM1.5G) offers 29.3 mA/cm² above the band gap of 1.49 eV, of which a film 500 nm thick on a mirror, with no reflection at its front, absorbs 24.0. With only the radiative loss of a perfect absorber with that gap, a film's efficiency would be 26.2%.", "The remaining notes are on the crystal's structure and ground state.", "Another structure of this formula, one from Alexandria in space group I-42d, lies 30 meV per atom below the crystal.", "At its size, the gap in r²SCAN is typically 20 to 40% too narrow, by our tests, and can be under half the real one."]}, "run_times": {"this_property": ["HSE06 single point with band energies (4 atoms, 196 k-points, bands at 1 k-point): 15 s on 16 vCPUs (AMD EPYC).", "r²SCAN single point with independent-particle optics, 2 runs (4 atoms, 196 k-points): 4 s (1 k-point for the optics, 7 empty bands) and 26 s (18 empty bands) on 4 vCPUs (AMD EPYC).", "Together these used 6.0 vCPU-minutes."]}}